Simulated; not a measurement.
{"formula": "CuMgO2", "space_group": "P2_1/m", "property": "magnetic ground state among collinear orders", "method": {"name": "r²SCAN", "program": "dft", "known_error": "On insulators without a U in our tests, it told rightly whether a magnet has a net moment or is an antiferromagnet in 124 of 135, missed measured ordered moments by 0.4 μB on average, and gave an order to 9 of 22 that really have none. Its competing phases and elements may have used any of our builds. Put on one zero, their energies agreed within 0.13 meV per atom in nine of ten, but about one magnetic run in fifty ended in another state."}, "notes": ["The moments are spins alone, and a site's is that within a sphere whose radius is about 0.4 of its atom's shortest bond.", "A label such as Cu1 counts that element's sites, in the structure's order."], "caution": "Some of these results are doubtful; see the notes after them.", "structure": {"cell": {"a": 7.461, "b": 2.854, "c": 7.501, "beta": 97.56}, "sites": [["Cu", "2e", 0.0963, 0.25, 0.2126], ["Cu", "2e", 0.3102, 0.25, 0.942], ["Mg", "2e", 0.5437, 0.25, 0.6743], ["Mg", "2e", 0.8152, 0.25, 0.433], ["O", "2e", 0.022, 0.25, 0.6692], ["O", "2e", 0.3315, 0.25, 0.4583], ["O", "2e", 0.6106, 0.25, 0.2064], ["O", "2e", 0.763, 0.25, 0.8968]], "relaxed_in": "r²SCAN", "starting_structure": "a calculated one from the Alexandria database"}, "values": {"magnetic_order": "antiferromagnetic", "kind_of_order_is_decided_in_this_method": true, "net_moment_μB_per_formula_unit": 0.0, "site_moments_μB": {"Cu1": [0.61, -0.61], "Cu2": [0.61, -0.61], "O1": [0.16, -0.16], "O3": [0.17, -0.17]}, "list_of_orders": [{"order": "the ground state's order (spins opposed in all of the Cu1–Cu2 pairs at 2.73 Å, all of the Cu2–Cu2 pairs at 3.23 Å, all of the Cu1–Cu2 pairs at 3.44 Å, all at 3.95 Å and all of the Cu1–Cu1 pairs at 4.94 Å)", "energy_meV_per_magnetic_atom": -74}, {"order": "spins opposed in all of the Cu1–Cu2 pairs at 2.73 Å, all of the Cu2–Cu2 pairs at 3.23 Å, none of the Cu1–Cu2 pairs at 3.44 Å, all at 3.95 Å and none of the Cu1–Cu1 pairs at 4.94 Å", "energy_meV_per_magnetic_atom": -74}, {"order": "spins opposed in all of the Cu1–Cu2 pairs at 2.73 Å, none of the Cu2–Cu2 pairs at 3.23 Å, all of the Cu1–Cu2 pairs at 3.44 Å, all at 3.95 Å and all of the Cu1–Cu1 pairs at 4.94 Å", "energy_meV_per_magnetic_atom": -73}, {"order": "parallel spins", "energy_meV_per_magnetic_atom": 0}]}, "ground_state": {"method": "r²SCAN", "program": "dft", "energy_above_hull_meV_per_atom": 67}, "notes_on_the_results": {"notes": ["By their coarse meshes of k-points, the list's energies can be several meV off.", "Another structure of this formula, one from the Materials Project in space group Cmme, lies 29 meV per atom below the crystal.", "Spins are opposed in all of the Cu1–Cu2 pairs at 2.74 Å and in none of the Cu1–Cu1 pairs at 2.85 Å. The pairs that O bridges at over 140° are Cu–O–Cu at 3.96 Å (163°), all opposed.", "This is the lowest state found from 27 collinear starts. The list's distances and energies, per Cu, are from rougher runs with fewer k-points, on the structure relaxed from parallel spins. With the two compared states relaxed and with the full k-points, this state lies 80 meV per Cu below parallel spins. The list leaves out further states, from −73 up.", "Without a U, the gap in r²SCAN of a compound with moments on an open d shell can be several times too narrow."]}}